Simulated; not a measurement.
{"formula": "CuZn2InSe4", "space_group": "I-42m", "property": "point defect", "of": {"defect": "Sn on In's site"}, "method": {"name": "HSE06 supercell at one k-point, with the atoms held where r²SCAN left them after a search in PBEsol, and corrected for its size", "program": "VASP 6.6.1, with our DFT code for the band gap and the permittivities, our DFT code for the step to the valence-band top, and pydefect 0.10.1 for the correction", "known_error": "Twenty donors' levels were 0.13 eV from measured ones on average, but the eight deeper than 0.1 eV were 0.3 off and the worst 1.2. Any check of this hybrid's levels against measurement, here or in the notes, used r²SCAN's step from the supercell's highest filled level to the valence-band top. None was repeated with the hybrid's own step, which is used here. That step is calculated in our DFT code, and is taken to be the same in VASP."}, "notes": ["Charges from +1 to −1 were calculated, in a supercell of 48 atoms whose images lie 10.7 Å apart. There, at one mean-value k-point, away from Γ, VASP relaxed seven defect structures with PBEsol, and then, with r²SCAN, the best at each charge that the defect held. A relaxation stops, often at its first step in the second functional, once it is predicted to gain under 4 meV more in the first or 8 meV in the second, and that gain is counted. One that runs out of steps may have up to 50 meV left. The size correction (after Kumagai and Oba) uses a static permittivity of 11.0 to 11.2 by axis.", "Only the nearest neighbours are listed, so longer bonds may be left out.", "The remaining notes are on the crystal's structure and ground state.", "r²SCAN puts Cu's and Ag's filled d levels too high, so such a compound's gap is typically 0.6 to 1.1 eV too narrow, and can close."], "values": {"host_band_gap_eV": 1.43, "stable_charges": [1, 0], "transition_levels": [{"charges": "+1/0", "above_valence_band_eV": 1.31, "below_conduction_band_eV": 0.13}]}, "structure": {"cell": {"a": 5.735, "c": 11.497}, "sites": [["Cu", "2a", 0, 0, 0], ["Zn", "4d", 0, 0.5, 0.25], ["In", "2b", 0, 0, 0.5], ["Se", "8i", 0.2356, 0.2356, 0.1284]], "relaxed_in": "r²SCAN", "starting_structure": "a calculated one from the Materials Project"}, "ground_state": {"method": "r²SCAN", "program": "our DFT code", "energy_above_hull_meV_per_atom": 5, "magnetic_order": "none"}, "notes_on_the_results": {"notes": ["VASP then ran HSE06 on three of the defect's structures and on the perfect cell, with the atoms held. Those are the states that were stable in r²SCAN or might become so, and the hybrid hasn't tested any other charge. The valence-band top is the perfect cell's highest level, moved by HSE06's own step from its k-point to the true top, and the gap of 1.4 eV is HSE06's by our DFT code. The step from the perfect cell's highest filled level to the valence-band top is 0.30 eV, by two HSE06 runs in our DFT code on r²SCAN's structures: the perfect supercell at its one k-point, and the crystal's own cell on a k-mesh. Having only one k-point shifts that level, usually downwards through the exact exchange, and counting the step from it cancels that error.", "As the Fermi level rises through the gap, the defect's charge goes from +1 to 0. (+1/0) lies 1.31 eV above the valence-band top and 0.13 eV below the conduction-band bottom. No negative state was found to be stable in the gap (though the crossing (0/−1) lies only 0.14 eV inside the conduction band).", "Counting from the valence-band top, the study from r²SCAN's energies, in the same gap, has (+1/0) at 1.21 eV.", "At a charge of +1, it has 4 Se at 2.58 Å, where In had 4 Se at 2.60 Å. At a charge of 0, with one unpaired electron and 85% of the atoms' spin on one Sn and four Se, it has 4 Se at 2.73 Å, where In had 4 Se at 2.60 Å."]}, "run_times": {"this_property": ["Our DFT code, r²SCAN single point (8 atoms, 75 k-points): 10 s on 4 vCPUs (AMD EPYC).", "Our DFT code, HSE06 single point (8 atoms, 75 k-points): 33 s on 16 vCPUs (AMD EPYC).", "Our DFT code, r²SCAN single point with band energies (8 atoms, 5×5×5 k-mesh, bands at 4 k-points): 12 s on 4 vCPUs (AMD EPYC).", "Our DFT code, r²SCAN DFPT Γ-point phonons, permittivity and Born charges with their ground state (8 atoms, 200 k-points, further k-points of its own for the field's response): 70 s on 16 vCPUs (AMD EPYC).", "pydefect, finite-size charge corrections, 12 runs: 2 to 3 s each on 4 vCPUs, summing to 26 s.", "Our DFT code, HSE06 single point of the perfect supercell for the step to the valence-band top (48 atoms, 1 k-point): 12 s on 16 vCPUs (Intel Xeon).", "Our DFT code, HSE06 single point with band edges for the step to the valence-band top (8 atoms, 125 k-points): 14 s on 16 vCPUs (Intel Xeon).", "Its runs, timed or not, include those on the perfect crystal, and the semilocal search for the defect's structures."]}}